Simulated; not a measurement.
{"formula": "CsTa3O6(SeO3)2", "space_group": "P-3m1", "property": "each d shell's own U and V, and the gap and moments with them", "method": {"name": "linear response for U and V in r²SCAN, starting from the crystal as relaxed in r²SCAN", "program": "dft", "settings": {"element": "Ta"}, "run_in": "r²SCAN+U+V", "as_run": ["The DFT code calculated U and V by linear response in r²SCAN, without spin and with no atom moved, and repeated that until they were self-consistent."], "by_quantity": ["band gap: r²SCAN with its own U and V"], "in_general": "U, the repulsion within a d shell, and V, that with the ligands' p shells, come from their occupations' response to shifted levels, self-consistently in r²SCAN, on the ground state's structure and magnetic order. A U belongs to its functional and orbitals, here the 2+ ions'. Gaps missed measured ones by 0.4 eV on average in chlorides, bromides and chalcogenides, and 1 in oxides. MnF₂'s is over 3 eV too narrow. The DFT code calculates the states, their responses and each U and V. Our own scripts take means, gaps and orbitals' shares from its outputs, and the middle of any V that it gives only as a range.", "caveats": ["U and V are calculated, but the orbitals on which they act were chosen here partly for giving gaps nearer to some measured ones, perhaps including this crystal's."]}, "notes": ["The DFT code calculated U and V by linear response in r²SCAN, without spin and with no atom moved, and repeated that until they were self-consistent."], "values": {"mean_U_by_linear_response_in_r²SCAN_in_eV": 3.95, "mean_V_to_the_ligands_by_linear_response_in_r²SCAN_in_eV": 1.18, "band_gap_by_r²SCAN+U+V_in_eV": 3.93, "band_gap_by_r²SCAN+U_with_its_own_U_and_no_V_in_eV": 3.71, "largest_moment_of_an_atom_by_r²SCAN+U+V_in_μB": 0}, "structure": {"cell": {"a": 5.549, "c": 10.662}, "sites": [["Cs", "1a", 0, 0, 0], ["Ta", "1b", 0, 0, 0.5], ["Ta", "2d", "1/3", "2/3", 0.3016], ["Se", "2d", "1/3", "2/3", 0.7501], ["O", "6i", 0.1658, 0.8342, 0.3918], ["O", "6i", 0.4925, 0.5075, 0.8233]], "relaxed_in": "r²SCAN", "starting_structure": "a measured one from the Crystallography Open Database"}, "notes_on_the_results": {"notes": ["U: Ta1 4.19 and Ta2 3.83 eV. V: Ta–O 1.19 eV at 1.88 Å and 0.98 eV at 2.14 Å, with 1.36 eV at lengths between.", "Raising the d levels of one Ta atom drives electrons out of its shell at 0.302 per eV with the potential held, and at 0.153 once the other electrons have responded, on average over the Ta atoms. U is roughly the difference of those two rates' reciprocals.", "Occupations of the natural d orbitals, out of 1: Ta1, 2.47 electrons, 0.32 × 2, 0.20 × 3 of each spin; Ta2, 2.54 electrons, 0.32 × 2, 0.22 × 2, 0.20 of each spin.", "Band gap: U and V give 3.93 eV, the same U alone gives 3.71 eV, and plain r²SCAN gives 3.12 eV.", "Within 0.3 eV of the k-mesh's band edges, the valence band is 99% O p, and the conduction band 85% Ta d and 8% Se p. Here d is counted on the 2+ ions' orbitals."]}, "run_times": {"this_calculation": ["r²SCAN+U+V self-consistent Hubbard parameters by DFPT with ground states and bands (18 atoms, 2×2×2 k-mesh, 9-point q-mesh): 3.7 min on 16 vCPUs (AMD EPYC)."]}}